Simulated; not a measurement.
{"formula": "K2PuBr4Cl2", "space_group": "C2/m", "property": "relaxed structure and formation energy", "method": {"name": "r²SCAN+rVV10", "program": "dft", "known_error": "On compounds of Pa to Cm in our tests, with or without rVV10, it missed over 50 measured formation enthalpies by 0.07 to 0.08 eV per atom and 147 volumes by 2.2% on average."}, "notes": ["A learned potential took the relaxation's first steps, and DFT finished it. No distortion of lower symmetry was looked for, except any that an order of spins or orbitals brings, so the crystal may be unstable against one.", "The values with spin–orbit coupling rest on a further run, with no atom moved and the spins started along c. All the others leave it out. With Pa to Cm we haven't tested the coupling's effect on the formation energy against measurement, and it can differ much between functionals and between programs.", "The hull is built from a list of measured and predicted phases of these elements, in the same method. Most of those were relaxed by a learned potential and then loosely by DFT, which in a few left the potential's cell as it was.", "In our tests the cohesive energies of Th to Cm missed by up to 1 eV per atom.", "The density takes Pu's mass number as 244.", "The formation energy is relative to bcc K, distorted δ-Pu (not its usual form, antiferromagnetic in r²SCAN+rVV10, unlike the real metal), solid Br₂ and Cl₂ molecules.", "Our list of phases has no other structure of this formula, so none was compared.", "A partly filled 5f shell has several states in r²SCAN, and a calculation can end in one that is up to 0.1 eV per atom above the lowest, with another gap and another ranking of the magnetic orders.", "The moments on plutonium are the spins alone, without the orbital moment, which opposes the spin and is usually as large or larger. The real moments on plutonium, and their order, may be quite different, or they may vanish.", "Plutonium has no stable isotope, so this crystal is radioactive.", "r²SCAN+rVV10 can choose the wrong magnetic order, or give one to a crystal that really has none."], "caution": "Some of these results are doubtful; see the notes after them.", "values": {"formation_energy_eV_per_atom": -1.951, "energy_above_hull_meV_per_atom": 13, "cohesive_energy_eV_per_atom": 3.52, "band_gap_eV": 1.02, "gap_is_direct": false, "least_direct_gap_eV": 1.12, "density_g_per_cm3": 4.09, "volume_Å3_per_atom": 32.17, "magnetic_order": "ferromagnetic", "kind_of_order_is_decided_in_this_method": false, "net_moment_μB_per_formula_unit": 4.0, "formation_energy_with_spin_orbit_eV_per_atom": -1.965, "band_gap_with_spin_orbit_eV": 1.08, "dimensions_of_bonding": 3, "is_polar": false, "nearest_neighbours_Å": {"Pu–Cl": 2.58, "Pu–Br": 2.75, "K–Cl": 3.11}, "neighbours": {"K": "3 Cl (1 at 3.11 and 2 at 3.77 Å) and 8 Br (4 at 3.42 to 3.47 and 4 at 3.94 to 3.96 Å)", "Pu": "2 Cl at 2.58 Å and 4 Br at 2.75 Å [PuCl₂Br₄ octahedron]", "Br": "1 Pu at 2.75 Å and 4 K (2 at 3.42 to 3.47 and 2 at 3.94 to 3.96 Å)", "Cl": "1 Pu at 2.58 Å and 3 K (1 at 3.11 and 2 at 3.77 Å)"}, "lowest_mixture_of_other_formulas": [{"formula": "K2PuBr6", "space_group": "P2_1/c", "share_of_atoms": 0.667, "formation_energy_eV_per_atom": -1.814, "structure_is_from": "Alexandria"}, {"formula": "K2PuCl6", "space_group": "P2_1/c", "share_of_atoms": 0.333, "formation_energy_eV_per_atom": -2.264, "structure_is_from": "Alexandria"}], "energy_above_that_mixture_meV_per_atom": 13}, "structure": {"cell": {"a": 12.781, "b": 7.463, "c": 7.708, "beta": 128.03}, "sites": [["K", "4i", 0.2474, 0, 0.759], ["Pu", "2a", 0, 0, 0], ["Br", "8j", 0.0436, 0.2548, 0.2962], ["Cl", "4i", 0.2471, 0, 0.1623]], "relaxed_in": "r²SCAN+rVV10", "before_relaxation": {"source": "a calculated one from the Alexandria database", "space_group": "C2/m", "cell": {"a": 13.285, "b": 7.773, "c": 7.756, "beta": 124.86}, "sites": [["K", "4i", 0.2448, 0, 0.7361], ["Pu", "2a", 0, 0, 0], ["Br", "8j", 0.051, 0.2495, 0.2944], ["Cl", "4i", 0.2282, 0, 0.1286]]}}, "notes_on_the_results": {"notes": ["Another state ties with parallel spins, which are shown by convention.", "The magnetic order is undecided, since the lowest states are too close to rank with confidence. The spins lie 7.3 Å or more apart and hardly couple, so they would be paramagnetic at all but the lowest temperatures.", "The gap depends on the order: in r²SCAN+rVV10 and on the same k-points, another state, with opposed spins and no net moment, has a gap that is 0.11 eV wider.", "The band gap is indirect, from a point near k = (0, 0.31, 0) to the zone-boundary point k = (1, 0, −0.5). Both edges of the gap belong to the majority spin. The least direct gap within one spin lies at the zone-boundary point k = (0.5, 0.5, 0). r²SCAN puts the filled 5f levels of plutonium too high and the empty ones too low, so the real gap may be much wider than r²SCAN's, as it was by 1.5 to 2 eV in our tests of three dioxides. Here k is in the reciprocal axes of the conventional cell."]}, "run_times": {"relaxation_and_ground_state": ["The learned potential PET-OMat, first guess at the structure, which DFT may not use (9 atoms): 9 s on 4 vCPUs (Intel Xeon).", "r²SCAN+rVV10 single point, 6 runs (9 atoms, spin-polarised): from 22 s (36 k-points, light settings) to 55 s (48 k-points, light settings) on 4 vCPUs, summing to 3.8 min.", "r²SCAN+rVV10 single point, 13 runs (spin-polarised): from 17 s (9 atoms, 96 k-points, light settings) to 92 s (18 atoms, 50 k-points, light settings) on 16 vCPUs (Intel Xeon), summing to 9.8 min.", "r²SCAN+rVV10 relaxation, 2 runs (9 atoms, spin-polarised): 57 s (36 k-points, 2 steps) and 2.7 min (3×3×3 k-mesh, 13 steps) on 16 vCPUs (Intel Xeon).", "r²SCAN+rVV10 single point with band energies, 2 runs (9 atoms, 128 k-points, spin-polarised): 49 s (bands at 65 k-points) and 58 s (bands at 77 k-points) on 16 vCPUs (Intel Xeon).", "r²SCAN+rVV10 single point with band energies (9 atoms, 24 k-points, bands at 14 k-points, spin-polarised): 48 s on 4 vCPUs (AMD EPYC).", "r²SCAN+rVV10+SOC single point with band energies (9 atoms, 24 k-points, bands at 14 k-points): 1.9 min on 16 vCPUs (Intel Xeon).", "Together these used 4.9 vCPU-hours."]}}